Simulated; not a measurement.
{"formula": "Hf6Sb2As", "space_group": "P-62m", "property": "relaxed structure and formation energy", "method": {"name": "r²SCAN", "program": "dft", "known_error": "On compounds other than oxides and halides in our tests, it missed measured formation enthalpies by 0.06 eV per atom and volumes by 1.6% on average. Its competing phases and elements may have used any of our builds. Put on one zero, their energies agreed within 0.13 meV per atom in nine of ten, but about one magnetic run in fifty ended in another state."}, "notes": ["A learned potential took the relaxation's first steps, and DFT finished it. No distortion of lower symmetry was looked for, except any that an order of spins or orbitals brings, so the crystal may be unstable against one.", "The values with spin–orbit coupling rest on a further run, with no atom moved. All the others leave it out.", "The hull is built from a list of measured and predicted phases of these elements, in the same method. Most of those were relaxed by a learned potential and then loosely by DFT, which in a few left the potential's cell as it was.", "In our tests the cohesive energies of 22 transition metals missed by 0.4 eV per atom on average, and a compound carries its elements' errors in proportion.", "The states at the Fermi level are averaged over about 0.1 eV.", "A label such as Hf1 counts that element's sites, in the structure's order.", "Our list of phases has no other structure of this formula, so none was compared."], "structure": {"cell": {"a": 7.517, "c": 3.836}, "sites": [["Hf", "3f", 0.2468, 0, 0], ["Hf", "3g", 0.6087, 0, 0.5], ["Sb", "2c", "1/3", "2/3", 0], ["As", "1b", 0, 0, 0.5]], "relaxed_in": "r²SCAN", "before_relaxation": {"source": "a guess, made by putting other elements into another crystal's structure, and relaxing or resizing it with learned potentials", "space_group": "P-62m", "cell": {"a": 7.575, "c": 3.774}, "sites": [["Hf", "3f", 0.2489, 0, 0], ["Hf", "3g", 0.6094, 0, 0.5], ["Sb", "2c", "1/3", "2/3", 0], ["As", "1b", 0, 0, 0.5]]}}, "values": {"formation_energy_eV_per_atom": -0.623, "energy_above_hull_meV_per_atom": 28, "cohesive_energy_eV_per_atom": 5.75, "band_gap_eV": 0.0, "states_at_fermi_level_per_eV_per_atom": 0.75, "unenhanced_sommerfeld_coefficient_mJ_per_K2_per_mol_of_atoms": 1.76, "density_g_per_cm3": 12.29, "volume_Å3_per_atom": 20.86, "magnetic_order": "none", "formation_energy_with_spin_orbit_eV_per_atom": -0.629, "band_gap_with_spin_orbit_eV": 0.0, "states_at_fermi_level_with_spin_orbit_per_eV_per_atom": 0.84, "dimensions_of_bonding": 3, "is_polar": false, "nearest_neighbours_Å": {"Hf–As": 2.67, "Hf–Sb": 2.89}, "neighbours": {"Hf1": "2 As at 2.67 Å, 2 Sb at 2.89 Å and 8 Hf (6 at 3.21 and 2 at 3.33 Å)", "Hf2": "1 As at 2.94 Å, 4 Sb at 3.01 Å and 6 Hf (4 at 3.21 and 2 at 3.33 Å)", "Sb": "9 Hf (3 at 2.89 and 6 at 3.01 Å)", "As": "9 Hf (6 at 2.67 and 3 at 2.94 Å)"}, "shortest_distances_of_other_pairs_Å": {"Sb–Sb": 3.84}, "lowest_mixture_of_other_formulas": [{"formula": "Hf2Sb", "space_group": "Pnnm", "share_of_atoms": 0.667, "formation_energy_eV_per_atom": -0.524, "structure_is_by_analogy": true}, {"formula": "Hf2As", "space_group": "Pnnm", "share_of_atoms": 0.333, "formation_energy_eV_per_atom": -0.904, "structure_is_from": "the Materials Project"}], "energy_above_that_mixture_meV_per_atom": 28}, "notes_on_the_results": {"notes": ["The formation energy is relative to hcp Hf, rhombohedral Sb and black As (not its usual form).", "The relaxed crystal is itself among the listed phases, one built by analogy with a form of Zr₆Sb₂As.", "No lower state came from starting with parallel or opposed spins. The first, coarse run had moments, which died in the relaxation."]}, "run_times": {"relaxation_and_ground_state": ["The learned potential PET-MAD, first guess at the structure, which DFT may not use (9 atoms): 12 s on 4 vCPUs (AMD EPYC).", "r²SCAN single point, 11 runs (9 atoms): from 15 s (250 k-points, light settings) to 86 s (225 k-points, spin-polarised, light settings) on 4 vCPUs (Intel Xeon), summing to 8.1 min.", "r²SCAN single point, 2 runs (18 atoms, spin-polarised, light settings): 17 s (5×5×5 k-mesh) and 82 s (162 k-points) on 16 vCPUs.", "r²SCAN relaxation, 2 runs (9 atoms, 250 k-points, spin-polarised, 6 steps): 26 to 29 s each on 16 vCPUs (Intel Xeon).", "r²SCAN single point with band energies (9 atoms, 270 k-points, bands at 128 k-points): 11 s on 16 vCPUs (AMD EPYC).", "r²SCAN single point with density of states (9 atoms, 128 k-points, 1,024-point k-mesh for the density of states): 50 s on 4 vCPUs (Intel Xeon).", "r²SCAN+SOC single point with density of states (9 atoms, 128 k-points, 1,024-point k-mesh for the density of states): 82 s on 16 vCPUs (Intel Xeon).", "Together these used 1.7 vCPU-hours."]}}